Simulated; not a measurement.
{"formula": "Ti2RhIr5", "space_group": "Pbam", "property": "orbital make-up of the electronic states", "method": {"name": "r²SCAN, with Löwdin's projections of the states", "program": "our DFT code", "known_error": "In our tests on 61 crystals, our DFT code and VASP agreed within 0.05 eV on a centre and 1 point on a share nine times in ten, but another choice of orbitals often changes a share by 10 to 60% of itself, and typically moves a centre by 0.1 eV, or by 0.3 for an early metal's d and 0.7 for a metal's p."}, "notes": ["Our DFT code projects the states on free atoms' orbitals, made orthogonal by Löwdin's method, and our own script averages over energy, so counts and shares are approximate.", "A shell's centre is the mean energy of the middle 80% of its filled states, over all its element's atoms, and its marks are the means around their 10% and 90% points. Its count includes its share of the bonds, so a formally empty shell has one too.", "Energies are from the Fermi level, and states are counted down to −12 eV, or −17 for Ti 3d. A shell may have gaps between its marks, so its centre is a mean and needn't be a level. Weight in a distant band can pull a mark far out, and the centre too.", "Densities of states are of both spins, and are converged to about 5%, except beside narrow peaks and in dips. Those at the Fermi level are averaged over about 0.1 eV, so beside a steep edge they take in its tail.", "The rest of the states lies in shells that aren't named, such as most elements' outer s, or in no orbital, as between the atoms. Most metals' empty p shells aren't projected on, so their neighbours' counts and shares take in part of that weight.", "These states are calculated without spin–orbit coupling, which would split Ir 5d."], "values": {"filled_shells": {"Ti 3d": {"electrons_per_atom": 2.8, "centre_eV": -2.55, "lower_mark_eV": -5.6, "upper_mark_eV": -0.4}, "Rh 4d": {"electrons_per_atom": 8.2, "centre_eV": -2.93, "lower_mark_eV": -5.4, "upper_mark_eV": -0.8}, "Ir 5d": {"electrons_per_atom": 7.9, "centre_eV": -3.28, "lower_mark_eV": -5.7, "upper_mark_eV": -0.8}}, "states_at_the_fermi_level_per_eV_per_atom": 0.72, "mean_states_per_eV_per_atom_in_ranges_from_the_fermi_level": {"−1.5 to 0 eV": 1.12, "−0.3 to 0 eV": 0.97, "0 to 0.3 eV": 0.54, "0 to 1.5 eV": 0.44}, "shares_at_the_fermi_level_percent": {"Ir 5d": 59, "Ti 3d": 15, "Rh 4d": 11, "the rest": 15}, "states_at_the_fermi_level_per_eV_per_atom_of_its_element": {"Ti 3d": 0.44, "Rh 4d": 0.62, "Ir 5d": 0.68}}, "structure": {"cell": {"a": 5.439, "b": 10.879, "c": 3.846}, "sites": [["Ti", "4g", 0.2497, 0.125, 0], ["Rh", "2b", 0, 0, 0.5], ["Ir", "2d", 0, 0.5, 0.5], ["Ir", "4g", 0.2498, 0.3747, 0], ["Ir", "4h", 0.0017, 0.7493, 0.5]], "relaxed_in": "r²SCAN", "starting_structure": "a calculated one from the Alexandria database"}, "ground_state": {"method": "r²SCAN", "program": "our DFT code", "energy_above_hull_meV_per_atom": 0, "magnetic_order": "none"}, "notes_on_the_results": {"notes": ["Within 1.5 eV of the Fermi level the density of states, per eV and atom and averaged over about 0.1 eV, is highest (1.54) at −1.10 eV. Within 1.5 eV of the Fermi level it is lowest (0.28) at +0.60 eV."]}, "run_times": {"this_property": ["Our DFT code, r²SCAN single point with density of states (16 atoms, 252 k-points, 1,224-point k-mesh for the density of states): 44 s on 16 vCPUs (AMD EPYC)."]}}